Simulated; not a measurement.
{"step": "C2H5* → CH3CH* + H*", "face": "β-Mo₂N(001)", "about": "Part of a network of reactions for the thermal atomic layer deposition of Mo2N on itself. The slab was cut from the crystal at rev-vdW-DF2's lattice (a = 4.244, c = 7.987 Å), and is 10.3 Å thick, with its lowest 67% of atoms held and Mo and N outermost. In rev-vdW-DF2 it had the lowest surface energy of 12 endings with the film's own formula, of 8 low-index faces that aren't polar, each in its smallest cell. In rev-vdW-DF2's tests of this slab with Cl, CO and an adatom, a finer k-mesh than the energies' moved an energy of adsorption by up to 0.03 eV (1.3%), a wider cell (where the site was the same) by 0.01 eV (0.4%), and more held layers by 0.01 eV (0.6%), where the percentages are of those energies' mean size. In rev-vdW-DF2 3.5% of the bulk crystal's phonon modes are imaginary, down to 125i cm⁻¹, so it may distort, though this slab didn't. By that functional's static energies this ending would take up more N wherever the film is stable, so a lone fragment here binds to a face that would probably be partly covered. Vibrations are taken on a rigid slab, so by the reduced mass the stretch of a bond to one of its N, other than H's, can be a quarter or more too low. The film is taken to be this form of the crystal, though it may grow in another, or be amorphous.", "method": "Plane-wave PAW DFT in our DFT code. rev-vdW-DF2 made the structures and vibrations, from starts that learned potentials proposed, and r²SCAN+rVV10, optB88-vdW and RPBE are single points on those structures. optB88-vdW is close kin to rev-vdW-DF2, so their agreement shows little, and RPBE has no dispersion, so it binds large fragments too weakly. A star marks what is adsorbed. Each fragment is alone in its cell on a clean face, where a film that grows is crowded and rough. Energies are electronic, with no zero-point energy unless they say so. The slab is Mo72N36, with its lowest 72 atoms held, in a cell of 1.08 nm² by 27.5 Å, with a dipole correction. Its k-mesh is 2×2 shifted for structures and 3×3 shifted for energies, which are extrapolated from a Gaussian smearing of 0.2 eV. Each energy had a search for lower electronic states. rev-vdW-DF2's also tested for a magnet, and the other methods have spin only where it found one. Wavenumbers are with the slab held still, so by the reduced mass the stretch of a bond to one of its atoms is too low, by up to about half where that atom is much the lighter. Reactants and products are each at their lowest found, and apart, from runs that aren't among those timed here. Atoms count as bonded within 1.22 times the sum of their covalent radii plus 0.1 Å, and hollows of different stacking aren't told apart.", "search": "The learned potential PET-MAD began 18 scans and 40 guesses with the bonds half made, and refined the lowest, which it also tried at 24 other places. Another learned potential climbed from 32 copies of the lowest tops. DFT tried 3 of the lowest paths, and a lower one may exist. Moves between sites and conformers are taken to be faster than the step. One calculator jumped between all these structures, which is the likely cause of any warning on its trajectory's energy.", "known_errors": ["Against 15 barriers of small molecules on Ru, Rh, Ir and NiAl, derived from measurements (three are those of functionals that match molecular beams, one of them RPBE), the mean absolute error was 0.41 eV (46% of the mean size) in rev-vdW-DF2, 0.50 (55%) in r²SCAN+rVV10, 0.35 (39%) in optB88-vdW and 0.16 (18%) in RPBE. On average rev-vdW-DF2 put the 7 from the gas 0.56 eV (77%) too low, the 5 splittings on the surface 0.29 eV (31%) too low and the 3 recombinations 0.28 eV (22%) too high. In rev-vdW-DF2, 29 differences between them of over 0.2 eV (0.87 on average) were 58% off, and 86% had the right sign. So rev-vdW-DF2 missed our pass mark (0.2 eV and 25%, with differences under 50% off and 85% right in sign). RPBE met it. Trends between faces are barely tested. No measured case had a halogen, a precursor or a large ligand, or was on Mo or a silicide.", "A random 162 steps were searched again on PET-MAD alone, about three times as hard and from another seed. In rev-vdW-DF2 its top was over 0.1 eV lower (about 14% of a typical barrier) in 24, and that much higher in 11. Only 10 of the lower ones were converged saddles that lead to the products, and those were at most 0.5 eV lower.", "As a test of the program alone, VASP made r²SCAN+rVV10 single points on the same structures for 1099 steps of smaller fragments without spin. Its barriers differed from our DFT code's by a mean 0.004 eV (0.6% of their mean size), and by at most 0.03."], "outcome": "The top is a saddle that was converged on DFT's forces, with a negative curvature along its mode. DFT relaxations from its two sides gave the structures before and after it. Those could stop at 0.05 eV/Å, so either may be a shelf and no true minimum.", "top_above_the_reactants_eV": {"rev-vdW-DF2": 0.58, "r²SCAN+rVV10": 0.67, "optB88-vdW": 0.68, "RPBE": 0.8, "range": "0.22 eV, 32% of their mean size (0.10 eV without RPBE)"}, "reaction_energy_eV": {"rev-vdW-DF2": -0.14, "r²SCAN+rVV10": -0.02, "optB88-vdW": 0.04, "RPBE": 0.16, "range": "0.30 eV, of values near zero (0.18 eV without RPBE)", "signs": "differ"}, "rates": {"about": "By transition-state theory, at kT/h over the highest in free energy of the top and the two sides, with no tunnelling, diffusion or count of equivalent paths. Where two fragments meet, a constant is per site, and is to be multiplied by both coverages. The adsorbate's atoms vibrate harmonically on a rigid slab, with imaginary modes and those under 50 cm⁻¹ raised to that, which understates the entropy of what is loosely bound.", "°C": [200, 300, 400], "forward": {"rev-vdW-DF2_zero_point_change_to_the_top_eV": -0.15, "rev-vdW-DF2_prefactor_over_the_top_at_300_°C_per_s": "3.4e+12", "log10_rate_constant_per_s": {"rev-vdW-DF2": [7.9, 8.8, 9.4], "r²SCAN+rVV10": [7.0, 8.0, 8.7], "optB88-vdW": [6.9, 7.9, 8.7], "RPBE": [5.6, 6.9, 7.8], "range": [2.3, 1.9, 1.6], "range_without_RPBE": [1.0, 0.9, 0.7]}}, "backward": {"rev-vdW-DF2_zero_point_change_to_the_top_eV": 0.09, "rev-vdW-DF2_prefactor_over_the_top_at_300_°C_per_s": "4.9e+12", "log10_rate_constant_per_s": {"rev-vdW-DF2": [4.0, 5.5, 6.6], "r²SCAN+rVV10": [4.4, 5.8, 6.8], "optB88-vdW": [4.9, 6.3, 7.2], "RPBE": [4.9, 6.3, 7.2], "range": [0.9, 0.8, 0.6], "range_without_RPBE": [0.9, 0.8, 0.6]}}}, "in_rev-vdW-DF2": {"apart": {"C2H5*": "C to 1 Mo; H to 1 Mo", "CH3CH*": "C to 4 Mo; H to 1 Mo (×2)", "H*": "H to 4 Mo"}, "along_the_path": {"before": {"eV_against_the_top_on_the_structures_mesh": -0.53, "parting_C1–H3_Å": 1.14, "bonded": "C to 2 Mo; H to 1 Mo (×2); C to 1 Mo"}, "top": {"eV_against_the_top_on_the_structures_mesh": 0.0, "parting_C1–H3_Å": 1.69, "bonded": "C to 2 Mo; H to 1 Mo (×2); C to 1 Mo"}, "after": {"eV_against_the_top_on_the_structures_mesh": -0.56, "parting_C1–H3_Å": 3.81, "bonded": "C to 2 Mo; H to 3 Mo; C to 1 Mo; H to 1 Mo"}}, "at_the_top": {"bonds_to_the_slab_Å": {"C1–Mo(s)": [2.18, 2.23], "H3–Mo(s)": [1.76], "C4–Mo(s)": [2.47], "H7–Mo(s)": [2.03]}, "own_bonds_Å": {"C1–H2": 1.1, "C1–C4": 1.51, "C4–H5": 1.1, "C4–H6": 1.1, "C4–H7": 1.17}, "bader_charge_e": -0.66, "bader_charges_e": {"C1": -0.44, "H2": -0.01, "H3": -0.18, "C4": -0.05, "H5": 0.04, "H6": 0.04, "H7": -0.06}, "work_function_eV": {"clean": 4.15, "with_it": 3.82}, "d_band_centre_of_the_bonded_atoms_when_clean_eV": -0.3, "largest_move_of_a_slab_atom_Å": 0.15, "wavenumbers_cm-1": "762i 125 203 294 314 354 493 659 763 933 969 1019 1159 1324 1381 1533 1705 2298 2885 2942 3021", "structure_Å": "C1 0.00 0.00 1.29; H2 0.23 -1.00 1.71; H3 1.44 0.86 1.53; C4 -0.91 0.78 2.22; H5 -1.34 0.15 3.00; H6 -0.44 1.68 2.64; H7 -1.85 1.23 1.71; Mo(s) 1.43 0.78 -0.23; Mo(s) -1.43 0.70 -0.20"}}, "run_times": ["a search for a fragment's poses with the learned potential PET-MAD (115 atoms): 366 s on 16 vCPUs (Intel Xeon).", "a search for a step's saddles with the learned potential PET-MAD (115 atoms): 1,664 s on 16 vCPUs (Intel Xeon).", "rev-vdW-DF2 search for a saddle and its ends in our DFT code, with the learned potential PET-MAD choosing the steps (115 atoms): 1,694 s on 16 vCPUs (Intel Xeon).", "rev-vdW-DF2 relaxation of a slab in our DFT code (108 atoms): 56 s on 16 vCPUs (AMD EPYC).", "rev-vdW-DF2 single point on a slab in our DFT code, with a search for lower electronic states, 3 runs (108 to 115 atoms): 31 to 1,487 s each on 16 vCPUs (AMD EPYC, Intel Xeon).", "r²SCAN+rVV10 single point on a slab in our DFT code, with a search for lower electronic states, 2 runs (108 to 115 atoms): 205 to 227 s each on 16 vCPUs (AMD EPYC).", "optB88-vdW single point on a slab in our DFT code, with a search for lower electronic states, 2 runs (108 to 115 atoms): 88 to 95 s each on 16 vCPUs (AMD EPYC, Intel Xeon).", "RPBE single point on a slab in our DFT code, with a search for lower electronic states, 2 runs (108 to 115 atoms): 55 to 122 s each on 16 vCPUs (AMD EPYC, Intel Xeon).", "searches for saddles and their ends with a learned potential, and not DFT (115 atoms): 9 s on one shared H100.", "rev-vdW-DF2 force constants of an adsorbate by finite differences in our DFT code, 2 runs (115 atoms): 488 to 867 s each on 16 vCPUs (AMD EPYC, Intel Xeon)."]}